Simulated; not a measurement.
{"formula": "YCuOSe", "space_group": "P4/nmm", "property": "point defect", "of": {"defect": "Mg on Cu's site"}, "method": {"name": "r²SCAN supercell at one k-point, searched from several starting structures in PBEsol, corrected for its size, and set against HSE06's band edges", "program": "VASP 6.6.1, with our DFT code for the band edges and the permittivity, and pydefect 0.10.1 for the correction"}, "notes": ["Charges from +1 to −1 were calculated, in a supercell of 64 atoms whose images lie 11.0 Å apart. There, at one mean-value k-point, away from Γ, VASP relaxed twelve defect structures with PBEsol, and then, with r²SCAN, the best at each charge that the defect held. A relaxation stops, often at its first step in the second functional, once it is predicted to gain under 4 meV more in the first or 8 meV in the second, and that gain is counted. One that runs out of steps may have up to 50 meV left. The size correction (after Kumagai and Oba) uses a static permittivity of 14 to 21 by axis.", "O₂ is taken as no richer than at 1000 K and 1 bar, and all else is at 0 K.", "This Mg has its usual valence at a charge of +1, so at −1 the last electrons may be trapped on the host's atoms beside it, or lie in its own 3s shell. Only the nearest neighbours are listed, so longer bonds may be left out. HSE06 often makes so wide a gap too narrow, by a few tenths of an eV or, in the widest, by over 2 eV, so levels may lie further from one edge or both than is given, and one just inside the true gap may be missed. The edges' error also passes into the formation energies of charged states, and of those with a shallow or localised carrier.", "The remaining notes are on the crystal's structure and ground state.", "r²SCAN puts Cu's and Ag's filled d levels too high, so such a compound's gap is typically 0.6 to 1.1 eV too narrow, and can close."], "structure": {"origin_choice": 2, "cell": {"a": 3.872, "c": 8.737}, "sites": [["Y", "2c", 0.25, 0.25, 0.3723], ["Cu", "2a", 0.75, 0.25, 0], ["O", "2b", 0.75, 0.25, 0.5], ["Se", "2c", 0.25, 0.25, 0.8185]], "relaxed_in": "r²SCAN", "starting_structure": "a calculated one from the Materials Cloud three-dimensional crystals database, as copied in the data set Massive Atomic Diversity"}, "values": {"host_band_gap_eV": 2.43, "stable_charges": [1, -1], "further_charges_may_be_stable": true, "transition_levels": [{"charges": "+1/-1", "above_valence_band_eV": 2.19, "below_conduction_band_eV": 0.24}], "formation_energy_with_fermi_level_at_valence_band_top_eV": {"+1": 0.26, "0": 2.49, "-1": 4.63}, "formation_energy_with_fermi_level_in_mid_gap_eV": 1.47, "growth_for_these_energies": {"favours_the_defect": "most", "chemical_potentials_from_elements_at_0_K_eV": {"Mg": -2.48, "Cu": 0.0}, "in_equilibrium_with": ["the phases into which the crystal would decompose, in its place", "elemental Cu", "solid Cu₃Se₂ from the Materials Project", "solid Y₂O₂Se from the Materials Project", "solid Y₄MgO₄Se₃ from our own calculations"]}, "capture_of_a_carrier": {"charge_before": -1, "captures": "hole", "zero_phonon_line_eV": 2.15, "relaxation_energy_eV": 0.5, "mean_phonon_energy_meV": 25, "huang_rhys_factor": 20.3, "classical_barrier_to_nonradiative_capture_eV": 1.36, "emission_peak_if_radiative_eV": 1.65, "emission_width_at_300_K_eV": 0.39}}, "ground_state": {"method": "r²SCAN", "program": "our DFT code", "energy_above_hull_meV_per_atom": 13, "magnetic_order": "none"}, "notes_on_the_results": {"notes": ["Aligned by the mean electrostatic potential, HSE06's valence-band top lies 0.61 eV below r²SCAN's, and its conduction-band bottom 0.06 eV above r²SCAN's, whose gap is 1.77 eV with the supercell's settings. Unless it is said below, a deep level stays put while those edges move, so its depth changes by that edge's shift.", "The level (+1/−1) takes more than one electron at once, but there the charge 0 lies 0.04 eV higher, so near that a negative U isn't shown.", "At a charge of +1, it has 4 Se at 2.51 Å and 4 Cu at 2.87 Å, where Cu had 4 Se at 2.50 Å and 4 Cu at 2.74 Å. At a charge of −1, it has 5 Cu at 2.51 to 3.12 Å, 4 Se at 2.56 to 2.68 Å and 1 Y at 3.53 Å, where Cu had 4 Se at 2.50 Å and 4 Cu at 2.74 Å, and lies 0.4 Å off the site, and one Cu atom has moved 1.2 Å towards the defect's site.", "These energies put the crystal 13 meV per atom above its competing phases of other formulas, which is within the functional's error, so it is taken as level with them, which narrows the chemical potentials' range or fixes them.", "At a charge of −1 the defect can capture a hole from the valence-band top, which frees 2.15 eV. The atoms then move, by 3.4 amu^½ Å in mass-weighted distance, and give 0.50 eV to phonons, so the emission peaks at 1.65 eV. Of that relaxation, 0.16 eV is the correction for the cell's size, mostly for the ions' polarisation beyond it. The motion and its forces are only those within the cell. By the forces that set off that motion, the phonons' mean energy is 25 meV, and so the Huang–Rhys factor is 20. That makes the band 0.26 eV wide at half its height in the cold, and 0.39 eV at 300 K. The two states' parabolas cross 1.4 eV up, which is the classical barrier to capture without light. Any error in HSE06's gap passes into these energies. This capture is at the level (0/−1), 2.15 eV above the valence-band top and 0.28 eV below the conduction-band bottom. That isn't among the levels above, since the state at a charge of 0 misses being stable by 0.04 eV where it comes nearest. In that state, with one unpaired electron and 47% of the atoms' spin on one Y, one Cu and one Se, it has 4 Se at 2.53 to 2.62 Å and 5 Cu at 2.68 to 3.03 Å, where Cu had 4 Se at 2.50 Å and 4 Cu at 2.74 Å, and lies 0.3 Å off the site, and one Cu atom has moved 1.1 Å towards the defect's site. Stiff modes rule the phonons' mean energy, so the Huang–Rhys factor is a lower bound. In our tests in GaN, this method's emission peaks were 0.15 to 0.9 eV too low."], "on_the_method": {"known_error": "Twenty donors' levels were 0.15 eV from measured ones on average, but the seven deeper than 0.1 eV were 0.4 off and the worst 1.4; formation energies were 0.5 eV off for Schottky and Frenkel pairs, nearly all in halides, and a like calculation of neutral oxygen vacancies was 0.8 eV off."}}, "run_times": {"this_property": ["Our DFT code, r²SCAN single point (8 atoms, 72 k-points): 7 s on 4 vCPUs (AMD EPYC).", "Our DFT code, HSE06 single point with band energies (8 atoms, 72 k-points, bands at 1 k-point): 24 s on 16 vCPUs (AMD EPYC).", "Our DFT code, r²SCAN single point with band energies (8 atoms, 128 k-points, bands at 4 k-points): 8 s on 4 vCPUs (AMD EPYC).", "Our DFT code, r²SCAN DFPT Γ-point phonons, permittivity and Born charges with their ground state (8 atoms, 100 k-points, further k-points of its own for the field's response): 24 s on 16 vCPUs (AMD EPYC).", "pydefect, finite-size charge corrections, 12 runs: 2 to 3 s each on 4 vCPUs (AMD EPYC), summing to 28 s.", "Its runs, timed or not, include those on the perfect crystal, and any on an element, but not those behind its hull of competing phases."]}}